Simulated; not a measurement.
{"formula": "TiMn2", "space_group": "P6_3/mmc", "property": "relaxed structure and formation energy", "method": {"name": "r²SCAN", "program": "dft", "known_error": "On magnetic metals in our tests, it missed measured formation enthalpies by 0.08 eV per atom and volumes by 2% on average. Its competing phases and elements may have used one too. Put on one zero, their energies agreed within 0.13 meV per atom in nine of ten, but about one magnetic run in fifty ended in another state."}, "notes": ["A learned potential took the relaxation's first steps, and DFT finished it. No distortion of lower symmetry was looked for, except any that an order of spins or orbitals brings, so the crystal may be unstable against one.", "The hull is built from a list of measured and predicted phases of these elements, in the same method. Most of those were relaxed by a learned potential and then loosely by DFT, which in a few left the potential's cell as it was.", "In our tests the cohesive energies of 22 transition metals missed by 0.4 eV per atom on average, and a compound carries its elements' errors in proportion.", "The states at the Fermi level are averaged over about 0.1 eV.", "A label such as Mn1 counts that element's sites, in the structure's order.", "The formation energy is relative to ω-Ti (lower in r²SCAN than its usual form) and antiferromagnetic δ-Mn (lower in r²SCAN than its usual form).", "r²SCAN can give a metal moments that are too large, or that the real one lacks, and can choose the wrong order."], "caution": "Some of these results are doubtful; see the notes after them.", "values": {"formation_energy_eV_per_atom": -0.134, "energy_above_hull_meV_per_atom": 0, "cohesive_energy_eV_per_atom": 3.85, "band_gap_eV": 0.0, "states_at_fermi_level_per_eV_per_atom": 0.56, "unenhanced_sommerfeld_coefficient_mJ_per_K2_per_mol_of_atoms": 1.32, "density_g_per_cm3": 6.16, "volume_Å3_per_atom": 14.18, "magnetic_order": "antiferromagnetic", "kind_of_order_is_decided_in_this_method": true, "net_moment_μB_per_formula_unit": 0.0, "dimensions_of_bonding": 3, "is_polar": false, "nearest_neighbours_Å": {"Mn–Mn": 2.41, "Ti–Ti": 2.85}, "neighbours": {"Ti": "4 Ti (1 at 2.85 and 3 at 3.08 Å) and 12 Mn (6 at 2.87, 3 at 2.88 and 3 at 2.93 Å)", "Mn1": "6 Mn at 2.47 Å and 6 Ti at 2.93 Å [icosahedron]", "Mn2": "6 Mn (2 at 2.41, 2 at 2.47 and 2 at 2.58 Å) and 6 Ti (4 at 2.87 and 2 at 2.88 Å) [icosahedron]"}, "lowest_mixture_of_other_formulas": [{"formula": "TiMn3", "space_group": "P6_3/mmc", "share_of_atoms": 0.667, "formation_energy_eV_per_atom": -0.07, "structure_is_by_analogy": true}, {"formula": "TiMn", "space_group": "Pm-3m", "share_of_atoms": 0.333, "formation_energy_eV_per_atom": -0.124, "structure_is_by_analogy": true}], "energy_above_that_mixture_meV_per_atom": -46}, "measured": ["Measured at an unlisted temperature: a = 4.833 Å and c = 7.938 Å (Portugaliae physica 17, 173, 1986; COD 1523418). The relaxed volume is 6.0% larger. In the measured cell, the relaxed fractional coordinates put every atom within 0.05 Å of its measured place.", "The measured enthalpy of formation is −0.3 ± 0.023 eV per atom, at 298 K, by drop calorimetry, taken here to be of the form with space group P6_3/mmc (Chen et al., Acta Materialia, 2003).", "The measured isotropic Young's modulus is 217 GPa, at room temperature, from micro-indentation and thermal expansion, on a polycrystal (Broz et al., Journal of Alloys and Compounds, 2018).", "The measured hardness is about 11 GPa, a Vickers hardness, at room temperature, by micro-indentation, on a polycrystal (Broz et al., Journal of Alloys and Compounds, 2018).", "The measured melting point is 1598 K (quoted by Krusenbaum et al., Materials, 2026).", "A measured enthalpy of formation is usually for about 298 K, and from the elements in their standard states. It includes zero-point motion and the heat that the compound and its elements take up from 0 K, which a calculated formation energy leaves out.", "Measured: formation enthalpy -87 kJ/mol (give or take 0.023, at 298 K, by drop calorimetry).", "Measured: formation enthalpy -86.75 kJ/mol (298 K, drop calorimetry).", "Measured: volume 13.27 Å³/atom (diffraction).", "Measured: volume 13.38 Å³/atom (diffraction)."], "structure": {"cell": {"a": 4.985, "c": 7.91}, "sites": [["Ti", "4f", "1/3", "2/3", 0.0695], ["Mn", "2a", 0, 0, 0], ["Mn", "6h", 0.8277, 0.6554, 0.25]], "relaxed_in": "r²SCAN", "before_relaxation": {"source": "a measured one from the Crystallography Open Database", "space_group": "P6_3/mmc", "cell": {"a": 4.833, "c": 7.938}, "sites": [["Ti", "4f", "1/3", "2/3", 0.064], ["Mn", "2a", 0, 0, 0], ["Mn", "6h", 0.8279, 0.6558, 0.25]]}}, "notes_on_the_results": {"notes": ["Its volume ends 6% larger than in the measured structure from which it began, which is beyond the usual error.", "Another structure of this formula, one built by analogy in space group R-3m, lies 30 meV per atom above the crystal.", "The relaxed crystal is itself among the listed phases, one from the Materials Project, and the Materials Project or the COD lists a sample in its space group.", "In its magnetic order, a distortion strains the crystal by up to 1.7% and shifts atoms by up to 0.09 Å, which is averaged out in the structure that is given."]}, "run_times": {"relaxation_and_ground_state": ["The learned potential PET-OMat, first guess at the structure, which DFT may not use (12 atoms): 8 s on 4 vCPUs (Intel Xeon).", "r²SCAN single point, 5 runs (12 atoms, spin-polarised): from 21 s (320 k-points, light settings) to 2.5 min (75 k-points) on 4 vCPUs (AMD EPYC), summing to 4.5 min.", "r²SCAN single point, 3 runs (spin-polarised, light settings): from 1.9 min (12 atoms, 405 k-points) to 6.7 min (24 atoms, 250 k-points) on 16 vCPUs (AMD EPYC), summing to 13 min.", "r²SCAN single point (24 atoms, 250 k-points, spin-polarised, light settings): 7.5 min on 32 vCPUs (AMD EPYC).", "r²SCAN relaxation, 9 runs (spin-polarised): from 9 s (12 atoms, 320 k-points, 2 steps) to 42 s (24 atoms, 128 k-points, 8 steps) on 16 vCPUs (AMD EPYC), summing to 2.9 min.", "r²SCAN single point, 9 runs (12 atoms, light settings): from 9 s (405 k-points) to 44 s (320 k-points, spin-polarised) on 4 vCPUs (AMD EPYC), summing to 3.0 min.", "r²SCAN single point, 29 runs (spin-polarised): from 9 s (12 atoms, 405 k-points, light settings) to 42 s (24 atoms, 160 k-points, light settings) on 16 vCPUs (AMD EPYC), summing to 11 min.", "r²SCAN single point, with its SCF unconverged (24 atoms, 250 k-points, spin-polarised, light settings): 5.3 min on 16 vCPUs (AMD EPYC).", "r²SCAN single point with band energies (24 atoms, 280 k-points, bands at 137 k-points, spin-polarised): 69 s on 16 vCPUs (AMD EPYC).", "Together these used 13 vCPU-hours."]}}